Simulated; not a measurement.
{"formula": "Mg3N2", "space_group": "Ia-3", "property": "point defect", "of": {"defect": "Al on Mg's site"}, "method": {"name": "HSE06 supercell at one k-point, with the atoms held where r²SCAN left them after a search in PBEsol, and corrected for its size", "program": "VASP 6.6.1, with our DFT code for the band gap and the permittivities, and pydefect 0.10.1 for the correction", "known_error": "Twenty donors' levels were 0.13 eV from measured ones on average, but the eight deeper than 0.1 eV were 0.3 off and the worst 1.2."}, "notes": ["Charges from +1 to −1 were calculated, in a supercell of 80 atoms whose images lie 9.9 Å apart. There, at one mean-value k-point, away from Γ, VASP relaxed eight defect structures with PBEsol, and then, with r²SCAN, the best at each charge that the defect held. A relaxation stops, often at its first step in the second functional, once it is predicted to gain under 4 meV more in the first or 8 meV in the second, and that gain is counted. One that runs out of steps may have up to 50 meV left. The size correction (after Kumagai and Oba) uses a static permittivity of 9.7.", "A DX centre isn't ruled out, since the search has missed that deep state of charge −1 in other such donors. Only the nearest neighbours are listed, so longer bonds may be left out.", "The remaining notes are on the crystal's structure and ground state.", "The gap in r²SCAN is typically 20 to 30% too narrow, by our tests."], "caution": "Some of these results are doubtful; see the notes after them.", "structure": {"cell": {"a": 9.932}, "sites": [["Mg", "48e", 0.0978, 0.139, 0.6323], ["N", "8a", 0, 0, 0], ["N", "24d", 0.2808, 0, 0.25]], "relaxed_in": "r²SCAN", "starting_structure": "a calculated one from the Materials Project"}, "values": {"host_band_gap_eV": 2.75, "stable_charges": [1, 0], "transition_levels": [{"charges": "+1/0", "above_valence_band_eV": 2.72, "below_conduction_band_eV": 0.03, "kind": "shallow donor"}]}, "ground_state": {"method": "r²SCAN", "program": "our DFT code", "energy_above_hull_meV_per_atom": 0, "magnetic_order": "none"}, "notes_on_the_results": {"notes": ["VASP then ran HSE06 on two of the defect's structures and on the perfect cell, with the atoms held. Those are the states that were stable in r²SCAN or might become so, and the hybrid hasn't tested any other charge. The valence-band top is the perfect cell's highest level, moved by r²SCAN's step from its k-point to the true top, and the gap of 2.8 eV is HSE06's by our DFT code.", "As the Fermi level rises through the gap, the defect's charge goes from +1 to 0. (+1/0) is shallow: no deeper state of its electron was found, and a hydrogen-like model with a calculated band mass of 0.22 free-electron masses binds it by roughly 0.032 eV. No negative state was found to be stable in the gap.", "Counting from the valence-band top, the study from r²SCAN's energies, in the same gap, has (+1/0) shallow, about 0.032 eV from the conduction-band bottom by a hydrogen-like model.", "At a charge of +1, it has 4 N at 1.93 to 1.99 Å, where Mg had 4 N at 2.08 to 2.17 Å.", "In HSE06 some of the charge is in a band at a charge of 0, so that state is left out.", "These further numbers aren't settled. A state at a charge of 0 isn't counted, since some of the charge is in a band. If it is counted, then by HSE06's own states, at +1 and 0, (+1/0) lies 0.51 eV inside the conduction band. The energy of so spread an electron depends on the cell. At its one k-point, the perfect crystal's lowest empty level lies 0.90 eV above the conduction-band bottom, and the electron gains up to 0.13 eV by exchange with itself.", "A shallow level's depth isn't the hybrid's own, since the model takes its mass and permittivity from the study in r²SCAN. HSE06 often makes so wide a gap too narrow, by a few tenths of an eV or, in the widest, by over 2 eV, so levels may lie further from one edge or both than is given, and one just inside the true gap may be missed."]}, "run_times": {"this_property": ["Our DFT code, r²SCAN single point (40 atoms, 3×3×3 k-mesh): 6 s on 4 vCPUs (Intel Xeon).", "Our DFT code, HSE06 single point with band energies (40 atoms, 3×3×3 k-mesh, bands at 1 k-point): 51 s on 16 vCPUs (AMD EPYC).", "Our DFT code, r²SCAN single point with band energies (40 atoms, 32 k-points, bands at 4 k-points): 11 s on 4 vCPUs (Intel Xeon).", "Our DFT code, r²SCAN DFPT Γ-point phonons, permittivity and Born charges with their ground state (40 atoms, 32 k-points, 32-point k-mesh for the density and further k-points of its own for the field's response): 98 s on 16 vCPUs (AMD EPYC).", "pydefect, finite-size charge corrections, 8 runs: 2 to 3 s each on 4 vCPUs, summing to 17 s.", "Its runs, timed or not, include those on the perfect crystal, and the semilocal search for the defect's structures."]}}